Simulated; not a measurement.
{"formula": "Fr2TlInBr6", "space_group": "Fm-3m", "property": "electric field gradients and quadrupole couplings", "method": {"name": "r²SCAN+rVV10", "program": "dft", "known_error": "In our tests on 74 crystals, 83 quadrupole couplings of various elements lay typically 10% from the measured ones, and within 25% four times in five, though small ones can be far off."}, "notes": ["The gradients are for atoms at rest. Vzz is the tensor's principal value of largest size. A coupling is the size of eQVzz/h, for the isotope's tabulated quadrupole moment Q (Stone, IAEA, INDC(NDS)-0833, 2021).", "Spin–orbit coupling is left out, which can move the gradients at and beside Tl and In. In our tests it moved some heavy elements' by next to nothing, and Bi's in Bi₂Se₃ by over half.", "The remaining notes are on the crystal's structure and ground state.", "Nearly all the compounds of Fr from which the hull is built are copies of like elements' compounds, so a missing competing phase is likelier than usual.", "Without spin–orbit coupling, the gap in r²SCAN+rVV10 of a halide of Tl or Pb is typically about 10% too narrow."], "structure": {"cell": {"a": 11.527}, "sites": [["Fr", "8c", 0.25, 0.25, 0.25], ["Tl", "4a", 0, 0, 0], ["In", "4b", 0.5, 0.5, 0.5], ["Br", "24e", 0.2678, 0, 0]], "relaxed_in": "r²SCAN+rVV10", "starting_structure": "a guess, made by putting other elements into another crystal's structure, with its cell estimated from like compounds, by learned potentials and a fit to DFT's volumes"}, "values": {"sites": {"Fr": {"Vzz_1e21_V_per_m2": 0.0}, "Tl": {"Vzz_1e21_V_per_m2": 0.0}, "In": {"Vzz_1e21_V_per_m2": 0.0}, "Br": {"Vzz_1e21_V_per_m2": 26.4, "asymmetry": 0.0, "Vzz_axis": "along ⟨100⟩ (towards a neighbouring In)", "isotope": "79Br", "quadrupole_coupling_size_MHz": 197, "highest_NQR_line_MHz": 98.5}}}, "ground_state": {"method": "r²SCAN+rVV10", "program": "dft", "energy_above_hull_meV_per_atom": 13, "magnetic_order": "none"}, "notes_on_the_results": {"notes": ["Among the atoms of Br, Vzz lies along 3 different directions.", "By Löwdin's projections, Br's p orbital along the axis of Vzz holds 1.62 electrons, and the two across it 1.93 each on average. These counts move charge from anions to cations, so they compare only between sites with like neighbours, and to about 0.03 electron. In our tests such counts followed large changes of a gradient, but not always those of about 10%."]}, "run_times": {"this_property": ["r²SCAN+rVV10 single point with electric field gradients (10 atoms, 5×5×5 k-mesh): 21 s on 4 vCPUs (Intel Xeon).", "r²SCAN+rVV10 single point (10 atoms, 5×5×5 k-mesh): 39 s on 4 vCPUs (Intel Xeon).", "Together these used 4.0 vCPU-minutes."]}}